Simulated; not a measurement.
{"subject": "Segregation of Mo to the coincidence interface of Cu(111) with Si-terminated 3C-SiC(111)", "series": ["Guests at the coincidence interface of Cu(111) with Si-terminated 3C-SiC(111), in which the guest changes", "Mo at the interfaces of Cu (fcc), in which the other material or the faces that meet changes"], "method": "Plane-wave PAW r²SCAN, at a cutoff of 450 eV, with no spin–orbit coupling, zero-point energy or entropy. The periodic cell has 163 sites and one guest for every 0.72 nm² of the interface, 9.1 Å from its images. Its size is fixed, and its second interface, whose atoms are held, is 14.4 Å away across the Cu. The learned potential PET-MAD proposed forms at the interface from 25 starts. r²SCAN relaxed 7 of those forms, mostly the likeliest to be lowest. The perfect crystal, in a cell of 108 sites, was searched likewise. The starts had the guest both on sites and in holes, and an atom that it replaces goes to the perfect crystal. A guest beside a vacancy wasn't tried, and a large one may lie lower there. Nor was it tried on the sites of the SiC or inside that, where it may lie lower. Relaxations ran to 0.015 eV/Å, looser than the program's default, on 6 k-points with a Gaussian smearing of 0.25 eV. Each energy is a single point on 34 k-points, at a smearing of 0.15 eV, with a search for lower electronic states, extrapolated to no smearing. In those the program solves a few k-points and interpolates to the rest, which isn't its default, and the search's trials take a coarser mesh. The other cells' meshes are about as dense. The other methods are such single points on r²SCAN's lowest structures, scaled to their own volume of Cu: PBEsol (390 eV, lengths × 0.9964) and RPBE (390 eV, lengths × 1.0269). Neighbours are an element's atoms up to 1.25 times as far as its nearest. A segregation energy is a form's energy less that of the guest's lowest form in the perfect crystal, so a negative one means that the interface binds it. Whether the guest would dissolve or precipitate isn't tested.", "known_errors": "In our tests on 6 cases at interfaces, twice the area moved the lowest segregation energy by 0.04 eV on average (8% of the mean size, and at most 0.11 eV), and the change in the work of separation by 0.07 eV on average (8% of the mean size, and at most 0.18 eV). Harder searches on other potentials found a form over 0.05 eV lower, in the bulk or at the interface, in none of 20 random cases, and on the faces in 4 of 20. None of those tests had a compound wire or SiO2. ", "lab_check": "Too few measurements could be compared to pass or fail our segregation energies at interfaces. Against the only one, a loosely measured enthalpy at Al's interface with Al₂O₃, r²SCAN bound the guest too weakly, by 57% of the measured size.", "clean_interface": {"method": "r²SCAN", "surface_cells_of_wire_and_partner": [13, 9], "angle_between_their_shortest_lattice_vectors_deg": 13.9, "wire_strain_percent": 0, "partner_principal_strains_percent": [-1.4, -1.4], "wire_thickness_A": 14.4, "partner_thickness_A": 10.3, "wire_atoms_in_a_full_layer": 13, "wire_atoms_added_at_the_interface": 0, "wires_outer_layers": [{"atoms": 13, "spacing_from_the_partners_first_layer_A": 2.2}], "pairs_across_the_interface": {"Cu-C": {"shortest_A": 2.81}, "Cu-Si": {"shortest_A": 2.33, "within_2.92_A": {"pairs_per_nm2": 26.4, "mean_A": 2.55}}}, "work_of_separation_J_m2": 3.3, "work_of_parting_one_layer_within_the_wire_J_m2": 2.95, "found_by": "learned potentials' searches over translations and the number of the wire's atoms, with the lowest forms relaxed in r²SCAN. The orientation and termination were chosen, and the interface was kept sharp."}, "in_the_perfect_crystal": [{"form": "in place of Cu", "r²SCAN": {"site_without_the_guest": {"neighbours": "12 Cu at a mean 2.53 Å", "Voronoi_volume_A3": 11.4}, "guest_to_neighbours_A": {"Cu": [2.57, 2.57, 2.57, 2.57, 2.57, 2.57, 2.57, 2.57, 2.57, 2.57, 2.57, 2.57]}, "guest_Voronoi_volume_A3": 12.0, "largest_move_of_the_host_A": 0.05, "guest_Bader_charge_e": 0.55, "guest_Hirshfeld_moment_muB": 0.0}, "PBEsol": {"guest_Hirshfeld_moment_muB": 0.0}, "RPBE": {"guest_Hirshfeld_moment_muB": 0.0}}], "at_the_interface": [{"form": "in place of Cu, 1.0 Å from the plane", "such_places_per_nm2": 4.17, "r²SCAN": {"site_without_the_guest": {"neighbours": "9 Cu at a mean 2.56 Å, 3 Si at a mean 2.78 Å and 1 C at a mean 2.81 Å", "Voronoi_volume_A3": 12.4}, "guest_off_that_site_A": 0.39, "guest_to_neighbours_A": {"C": [2.46], "Cu": [2.56, 2.57, 2.58, 2.62, 2.63, 2.66, 2.74, 2.75, 2.8], "Si": [2.57, 2.59, 2.68]}, "guest_Voronoi_volume_A3": 12.7, "largest_move_of_the_host_A": 0.3, "guest_Bader_charge_e": 0.52, "guest_Hirshfeld_moment_muB": 0.0, "segregation_energy_eV": -1.28}, "PBEsol": {"guest_Hirshfeld_moment_muB": 0.0}, "RPBE": {"guest_Hirshfeld_moment_muB": 0.0}}, {"form": "in place of Cu, 0.8 Å from the plane", "such_places_per_nm2": 4.17, "r²SCAN": {"site_without_the_guest": {"neighbours": "1 Si at a mean 2.38 Å, 9 Cu at a mean 2.53 Å and 3 C at a mean 3.47 Å", "Voronoi_volume_A3": 12.3}, "guest_off_that_site_A": 0.72, "guest_to_neighbours_A": {"C": [2.48], "Si": [2.49, 2.67, 2.73], "Cu": [2.49, 2.53, 2.61, 2.62, 2.65, 2.69, 2.73, 2.79, 2.8]}, "guest_Voronoi_volume_A3": 12.8, "largest_move_of_the_host_A": 0.61, "guest_Bader_charge_e": 0.51, "guest_Hirshfeld_moment_muB": 0.0, "segregation_energy_eV": -0.96}}, {"form": "in place of Cu, 0.8 Å from the plane (the roomiest site)", "such_places_per_nm2": 4.17, "r²SCAN": {"site_without_the_guest": {"neighbours": "9 Cu at a mean 2.54 Å, 3 Si at a mean 2.83 Å and 3 C at a mean 3.37 Å", "Voronoi_volume_A3": 12.4}, "guest_off_that_site_A": 0.82, "guest_to_neighbours_A": {"C": [2.49], "Cu": [2.49, 2.55, 2.57, 2.6, 2.68, 2.7, 2.74, 2.75, 2.86], "Si": [2.5, 2.58, 2.84]}, "guest_Voronoi_volume_A3": 12.8, "largest_move_of_the_host_A": 0.71, "guest_Bader_charge_e": 0.51, "guest_Hirshfeld_moment_muB": 0.0, "segregation_energy_eV": -0.67}}, {"form": "in place of Cu, 3.2 Å from the plane", "such_places_per_nm2": 1.39, "r²SCAN": {"site_without_the_guest": {"neighbours": "12 Cu at a mean 2.53 Å", "Voronoi_volume_A3": 11.5}, "guest_to_neighbours_A": {"Cu": [2.57, 2.57, 2.57, 2.57, 2.57, 2.58, 2.58, 2.58, 2.58, 2.59, 2.59, 2.59]}, "guest_Voronoi_volume_A3": 12.1, "largest_move_of_the_host_A": 0.06, "guest_Bader_charge_e": 0.56, "guest_Hirshfeld_moment_muB": 0.0, "segregation_energy_eV": -0.31}}, {"form": "in place of Cu, 3.2 Å from the plane (the tightest site)", "such_places_per_nm2": 4.17, "r²SCAN": {"site_without_the_guest": {"neighbours": "12 Cu at a mean 2.53 Å", "Voronoi_volume_A3": 11.4}, "guest_to_neighbours_A": {"Cu": [2.55, 2.55, 2.56, 2.57, 2.57, 2.57, 2.58, 2.58, 2.58, 2.59, 2.59, 2.61]}, "guest_Voronoi_volume_A3": 12.1, "largest_move_of_the_host_A": 0.1, "guest_Bader_charge_e": 0.55, "guest_Hirshfeld_moment_muB": 0.0, "segregation_energy_eV": -0.29}}, {"form": "in place of Cu, 3.2 Å from the plane", "such_places_per_nm2": 4.17, "r²SCAN": {"site_without_the_guest": {"neighbours": "12 Cu at a mean 2.54 Å", "Voronoi_volume_A3": 11.5}, "guest_to_neighbours_A": {"Cu": [2.55, 2.56, 2.56, 2.56, 2.57, 2.57, 2.57, 2.59, 2.59, 2.59, 2.62, 2.62]}, "guest_Voronoi_volume_A3": 12.1, "largest_move_of_the_host_A": 0.18, "guest_Bader_charge_e": 0.55, "guest_Hirshfeld_moment_muB": 0.0, "segregation_energy_eV": -0.2}}], "lowest_form": {"segregation_energy_eV": {"r²SCAN": -1.28, "PBEsol": -1.26, "RPBE": -1.18}, "agreement": "The methods agree on the sign. In r²SCAN, PBEsol and RPBE the interface binds the guest. They span 0.10 eV, or 8% of the largest."}, "cohesion": {"method": "The cell is parted between its two materials by 13 Å of vacuum, with a dipole correction, and relaxed. The change in the work of separation is the guest's energy on the faces less that in its lowest form at the interface (Rice and Wang's measure), so a positive one strengthens it and a negative one embrittles it. This is ideal brittle parting, with no plasticity, and it matters only as far as the guest gathers there. r²SCAN relaxed 4 of the potential's forms on the faces. The two materials stay joined at the cell's second interface.", "lab_check": "This sort missed its lab check, of the sign of a guest's effect on adhesion. With the guest in the lowest form that counted on either face, r²SCAN (in some cases r²SCAN+rVV10) had the right sign in 12 of 13 cases where it lowers a measured adhesion, and in 6 of 11 where it raises one (3 of 11 before we found values on oxides' faces unsound, and stopped counting them). With the guest kept on the wire's face those were 9 of 13 and 9 of 11. Most of the measurements are loose, and a bare face can be far more reactive than a real one.", "doubts": ["Some of these results are doubtful; see the notes after them."], "with_the_guest_on_the_face_of_the_wire": {"form": "in place of Cu, 1.9 Å beneath the outermost plane of the face of Cu", "r²SCAN": {"site_without_the_guest": {"neighbours": "12 Cu at a mean 2.52 Å", "Voronoi_volume_A3": 11.4}, "guest_to_neighbours_A": {"Cu": [2.53, 2.53, 2.53, 2.57, 2.57, 2.57, 2.57, 2.57, 2.57, 2.63, 2.63, 2.64]}, "guest_Voronoi_volume_A3": 12.1, "largest_move_of_the_host_A": 0.14, "guest_Bader_charge_e": 0.6, "guest_Hirshfeld_moment_muB": 0.0, "change_in_work_function_eV": -0.04, "segregation_energy_eV": -0.18}, "PBEsol": {"guest_Hirshfeld_moment_muB": 0.0}, "RPBE": {"guest_Hirshfeld_moment_muB": 0.0}, "change_in_work_of_separation_eV_per_guest": {"r²SCAN": 1.1, "PBEsol": 1.08, "RPBE": 1.03}, "at_this_coverage": {"r²SCAN": {"J_m2": 0.24, "percent_of_the_clean_work": 7.4}}, "agreement": "The methods agree on the sign. In r²SCAN, PBEsol and RPBE it raises the work of this parting, which isn't the easiest. They span 0.07 eV, or 6% of the largest."}, "with_the_guest_on_the_face_of_the_other_material": {"form": "added, 1.6 Å beyond the outermost plane of the face of SiC", "r²SCAN": {"guest_to_neighbours_A": {"C": [2.25], "Si": [2.4, 2.41, 2.41]}, "largest_move_of_the_host_A": 0.04, "guest_Bader_charge_e": 0.19, "guest_Hirshfeld_moment_muB": 1.72, "change_in_work_function_eV": -1.7, "segregation_energy_eV": -0.59}, "PBEsol": {"guest_Hirshfeld_moment_muB": 1.13}, "RPBE": {"guest_Hirshfeld_moment_muB": 1.88}, "change_in_work_of_separation_eV_per_guest": {"r²SCAN": 0.69, "PBEsol": 0.77, "RPBE": 0.57}, "at_this_coverage": {"r²SCAN": {"J_m2": 0.15, "percent_of_the_clean_work": 4.7}}, "agreement": "The methods agree on the sign. In r²SCAN, PBEsol and RPBE it raises the work of separation of the interface. They span 0.20 eV, or 26% of the largest."}, "notes_on_the_results": {"doubts": ["In r²SCAN, PBEsol and RPBE, on the faces, the cell without the guest is magnetic, and the guest can change its moments.", "The clean Cu parts more easily within itself, so this isn't where the joint would break, and its own atoms may also gain by staying on the other face."]}}, "structure": {"about": "The lowest form at the interface, relaxed in r²SCAN, in Å, from the guest outwards. The interface is normal to z.", "cell": [[8.849, 2.189, 0.0], [-6.32, 6.568, 0.0], [0.0, 0.0, 24.691]], "atoms": "Mo 0.00 0.00 0.00; C 0.10 -0.06 2.46; Cu 2.53 -0.01 -0.35; Cu -1.37 -2.14 -0.37; Si -0.32 1.69 1.91; Cu 1.23 -2.25 -0.29; Si -1.19 -1.30 1.90; Cu 1.27 2.27 -0.24; Cu -1.30 2.27 -0.28; Cu -2.64 0.08 -0.29; Si 1.81 -0.56 1.89; Cu 1.18 0.79 -2.35; Cu -0.07 -1.39 -2.36; Cu -1.33 0.77 -2.34; Cu 2.45 -1.41 -2.41; Cu -0.08 2.97 -2.40; Cu -2.61 -1.39 -2.43; Si -3.26 0.92 1.89; C -2.00 2.14 2.57; C -2.85 -0.79 2.55; C 0.97 2.87 2.56; C -0.72 -2.98 2.55; Si 2.65 2.37 1.89; C 3.06 0.66 2.55; C 2.23 -2.26 2.54; Si 0.96 -3.48 1.87; Cu 3.78 -2.19 -0.40; Si 0.12 -0.07 4.42; Cu -3.84 2.20 -0.29; Cu 1.19 -3.60 -2.40; Cu 3.70 0.79 -2.45; Cu -1.34 -3.58 -2.44; Cu 2.43 2.99 -2.40; Cu -2.61 2.95 -2.42; Cu -3.88 0.78 -2.41; Cu 1.14 -0.64 -4.45; Cu -0.12 1.53 -4.45; Cu -1.37 -0.65 -4.46; Cu 4.98 0.05 -0.43; Si 4.74 0.18 1.88; Si 3.92 -2.74 1.88; Cu -5.15 0.04 -0.34; Cu -0.11 -2.83 -4.47; Cu 2.39 1.54 -4.47; C -1.56 0.42 5.05; Si -1.98 2.13 4.45; Si -2.83 -0.80 4.44; C 1.39 1.14 5.05; Si 0.97 2.86 4.45; C 0.55 -1.76 5.05; Si -0.72 -2.99 4.44; Cu -2.64 1.52 -4.46; Si 3.07 0.66 4.44; Si 2.23 -2.26 4.44; Cu 4.98 -1.40 -2.46; C -4.94 1.40 2.56; Cu 2.41 -2.85 -4.47; Cu 3.67 -0.66 -4.49; Cu -2.64 -2.83 -4.49; Cu 1.14 3.73 -4.47; C 5.18 -1.52 2.55; Cu -1.38 3.71 -4.48; Cu -3.91 -0.65 -4.48; C -0.71 3.34 5.07; C -2.40 -2.50 5.07; C 3.50 -1.04 5.06; Cu -0.16 0.10 -6.54; Cu 6.30 -2.12 -0.39; Cu -6.37 2.26 -0.30; C -3.67 2.61 5.08; Si -4.93 1.39 4.45; C -4.51 -0.31 5.07; Cu 2.37 0.10 -6.53; Cu 1.11 -2.09 -6.54; Si 5.18 -1.53 4.44; Cu 1.10 2.29 -6.53; Cu -1.41 -2.08 -6.54; Cu -5.18 1.54 -4.47; Cu -1.43 2.28 -6.53; Cu -2.69 0.09 -6.53; Si -1.55 0.41 6.96; Si 1.40 1.14 6.96; Si 0.56 -1.77 6.96; Si 6.87 -2.00 1.89; C -0.28 1.63 7.58; Si -0.71 3.33 6.97; Cu 3.64 -2.10 -6.54; Si -2.39 -2.51 6.96; C -1.13 -1.30 7.58; C 1.83 -0.56 7.59; Si 3.51 -1.05 6.96; Cu -3.95 2.29 -6.53; Cu 4.90 0.10 -6.54; Si -3.66 2.60 6.97; Si -4.50 -0.32 6.96; C -3.23 0.89 7.59; Cu -5.22 0.10 -6.53; C 2.67 2.36 7.58; C 0.98 -3.48 7.60; C -6.61 1.88 5.08; Cu 1.07 0.85 -8.59; Cu -0.18 -1.34 -8.61; Cu -1.46 0.85 -8.59; C 4.77 0.17 7.58; C 3.93 -2.75 7.59; Cu 2.34 -1.35 -8.60; Cu -0.20 3.04 -8.58; Cu -2.72 -1.34 -8.59; Cu 6.17 -2.08 -6.53; Cu 3.59 0.85 -8.59; Cu 1.06 -3.53 -8.61; Cu -1.46 -3.52 -8.60; Cu 2.33 3.04 -8.59; Cu -6.48 2.29 -6.53; Cu -2.73 3.03 -8.60; Cu -4.00 0.85 -8.60; Si -0.27 1.62 9.49; Si -1.11 -1.30 9.49; Si 1.84 -0.56 9.50; Si -6.61 1.87 6.97; Cu 4.86 -1.34 -8.60; C 0.16 -0.09 10.06; Si -3.22 0.88 9.50; Si 2.67 2.36 9.49; Si 0.99 -3.49 9.51; C 6.87 -2.02 7.59; C -1.96 2.10 10.06; C 0.99 2.84 10.06; C -2.80 -0.83 10.11; C -0.70 -3.01 10.12; C 3.11 0.66 10.11; Si 4.78 0.16 9.47; C 2.25 -2.27 10.12; Si 3.94 -2.77 9.49; Cu 1.06 -0.59 -10.66; Cu -0.24 1.60 -10.64; Cu -1.48 -0.59 -10.65; Cu 2.28 1.61 -10.65; Cu -0.22 -2.76 -10.69; Cu -2.78 1.57 -10.66; Cu 3.57 -0.60 -10.66; Cu 2.30 -2.80 -10.68; C -4.90 1.37 10.12; Cu -2.76 -2.76 -10.66; Cu 1.02 3.82 -10.65; Cu -4.05 -0.60 -10.66; C 5.19 -1.54 10.11; Si 6.88 -2.03 9.50; Cu -0.18 0.15 12.01; Cu 4.81 -2.80 -10.65; Cu -5.32 1.60 -10.68; Cu 1.06 -2.02 11.92; Cu -1.49 -2.06 11.93; Cu 2.33 0.25 11.98; Cu 0.95 2.44 12.01; Cu -2.76 0.05 11.98; Cu -1.59 2.27 12.01; Cu 3.47 -2.05 11.93; Cu -4.09 2.28 11.92; Cu 4.78 0.16 11.93; Cu -5.32 0.21 11.93; Cu 5.93 -2.01 11.98; Cu -6.64 2.40 11.92"}, "run_times": ["relaxations with the learned potential PET-MAD, which propose the guest's sites, 3 runs (108 to 163 atoms): 74 to 371 s each on 16 vCPUs (AMD EPYC, Intel Xeon).", "r²SCAN relaxation, 8 runs (108 to 163 atoms): 95 to 629 s each on 8 vCPUs (AMD EPYC, Intel Xeon).", "r²SCAN single point, with a search for lower electronic states, in the DFT code (108 atoms): 354 s on 16 vCPUs (AMD EPYC).", "r²SCAN single point, with a search for lower electronic states, in the DFT code (108 atoms): 66 s on one H100.", "PBEsol stresses of the perfect crystal, for its lattice, in the DFT code (1 atoms): 4 s on 16 vCPUs (AMD EPYC).", "PBEsol single point, with a search for lower electronic states, in the DFT code, 2 runs (108 atoms): 428 to 1,685 s each on 8 vCPUs (AMD EPYC, Intel Xeon).", "RPBE stresses of the perfect crystal, for its lattice, in the DFT code (1 atoms): 5 s on 16 vCPUs (AMD EPYC).", "RPBE single point, with a search for lower electronic states, in the DFT code, 2 runs (108 atoms): 426 to 1,959 s each on 8 vCPUs (AMD EPYC, Intel Xeon).", "r²SCAN relaxation, 12 runs (163 to 164 atoms): 373 to 1,873 s each on 16 vCPUs (AMD EPYC, AMD EPYC 9755, Intel Xeon).", "r²SCAN single point, with a search for lower electronic states, in the DFT code, 2 runs (163 atoms): 42 to 86 s each on one H200.", "r²SCAN single point, with a search for lower electronic states, in the DFT code, 9 runs (163 to 164 atoms): 320 to 3,235 s each on 32 vCPUs (AMD EPYC, Intel Xeon).", "PBEsol single point, with a search for lower electronic states, in the DFT code (163 atoms): 512 s on 16 vCPUs (Intel Xeon 6975P-C).", "PBEsol single point, with a search for lower electronic states, in the DFT code, 2 runs (163 atoms): 23 to 76 s each on one H200.", "RPBE single point, with a search for lower electronic states, in the DFT code (163 atoms): 1,458 s on 16 vCPUs (Intel Xeon).", "RPBE single point, with a search for lower electronic states, in the DFT code, 2 runs (163 atoms): 25 to 63 s each on one H200.", "r²SCAN relaxation (163 atoms): 30 s on one H200.", "PBEsol single point, with a search for lower electronic states, in the DFT code, 3 runs (163 to 164 atoms): 48 to 89 s each on one H100.", "RPBE single point, with a search for lower electronic states, in the DFT code, 3 runs (163 to 164 atoms): 52 to 91 s each on one H100."]}